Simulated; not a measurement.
{"formula": "NiCr2Ti3(PO4)6", "space_group": "P1", "property": "magnetic ground state among collinear orders", "method": {"name": "r²SCAN+U (U = 2.4 eV on Ni, 1 eV on Cr and 1.4 eV on Ti)", "program": "dft", "known_error": "On oxides and halides with a U in our tests, it told rightly whether a magnet has a net moment or is an antiferromagnet in 158 of 184, missed measured ordered moments by 0.3 μB on average, and gave an order to 10 of 11 that really have none. Its competing phases and elements may have used any of our builds. Put on one zero, their energies agreed within 0.13 meV per atom in nine of ten, but about one magnetic run in fifty ended in another state."}, "notes": ["The moments are spins alone, and a site's is that within a sphere whose radius is about 0.4 of its atom's shortest bond.", "A label such as Cr1 counts that element's sites, in the structure's order.", "In our tests on oxides, the gap in r²SCAN with a U missed measured ones by 0.5 eV on average, and was about as often too wide as too narrow.", "With a U, an order of the d orbitals can distort a crystal far more than it really does."], "caution": "Some of these results are doubtful; see the notes after them.", "structure": {"cell": {"a": 8.435, "b": 8.438, "c": 8.571, "alpha": 118.34, "beta": 91.58, "gamma": 119.26}, "sites": [["Ni", "1a", 0, 0, 0], ["Cr", "1a", 0.1424, 0.7234, 0.8641], ["Cr", "1a", 0.6401, 0.7192, 0.358], ["Ti", "1a", 0.2821, 0.4268, 0.7126], ["Ti", "1a", 0.4952, 0.0076, 0.5041], ["Ti", "1a", 0.7852, 0.4214, 0.2092], ["P", "1a", 0.0945, 0.9212, 0.6046], ["P", "1a", 0.1869, 0.5045, 0.106], ["P", "1a", 0.3948, 0.2308, 0.3215], ["P", "1a", 0.5922, 0.9218, 0.8207], ["P", "1a", 0.6907, 0.5049, 0.8946], ["P", "1a", 0.8894, 0.1967, 0.3911], ["O", "1a", 0.0228, 0.5207, 0.1715], ["O", "1a", 0.0551, 0.3798, 0.5827], ["O", "1a", 0.0982, 0.8878, 0.7633], ["O", "1a", 0.1377, 0.1469, 0.671], ["O", "1a", 0.162, 0.2964, 0.0509], ["O", "1a", 0.1895, 0.538, 0.9418], ["O", "1a", 0.2343, 0.0458, 0.1361], ["O", "1a", 0.249, 0.9049, 0.522], ["O", "1a", 0.3386, 0.3504, 0.4852], ["O", "1a", 0.3842, 0.6982, 0.2697], ["O", "1a", 0.3937, 0.7466, 0.811], ["O", "1a", 0.4779, 0.1323, 0.3789], ["O", "1a", 0.5246, 0.5244, 0.8538], ["O", "1a", 0.5526, 0.8917, 0.6287], ["O", "1a", 0.5565, 0.4111, 0.3019], ["O", "1a", 0.634, 0.2762, 0.7395], ["O", "1a", 0.6369, 0.1441, 0.9835], ["O", "1a", 0.7081, 0.5321, 0.0859], ["O", "1a", 0.7288, 0.0342, 0.4295], ["O", "1a", 0.7492, 0.8934, 0.8451], ["O", "1a", 0.8251, 0.32, 0.3494], ["O", "1a", 0.8831, 0.6713, 0.9005], ["O", "1a", 0.897, 0.7467, 0.4428], ["O", "1a", 0.9368, 0.0675, 0.236]], "relaxed_in": "r²SCAN+U (U = 2.4 eV on Ni, 1 eV on Cr and 1.4 eV on Ti)", "starting_structure": "a calculated one from the Materials Project"}, "values": {"magnetic_order": "ferromagnetic", "kind_of_order_is_decided_in_this_method": false, "net_moment_μB_per_formula_unit": 10.0, "magnetisation_T": 0.26, "site_moments_μB": {"Ni": 1.73, "Cr1": 3.19, "Cr2": 3.25, "Ti1": 0.03, "O7": 0.04}, "list_of_orders": [{"order": "spins opposed in none of the Cr1–Ni pairs at 2.91 Å, 2/3 of the Cr2–Ni pairs at 4.97 Å and none of the Cr1–Cr2 pairs at 5.95 Å", "energy_meV_per_magnetic_atom": -0.3}, {"order": "spins opposed in none of the Cr1–Ni pairs at 2.91 Å, 1/3 of the Cr2–Ni pairs at 4.97 Å and all of the Cr1–Cr2 pairs at 5.95 Å", "energy_meV_per_magnetic_atom": -0.1}, {"order": "spins opposed in none of the Cr1–Ni pairs at 2.91 Å, 1/3 of the Cr2–Ni pairs at 4.97 Å and none of the Cr1–Cr2 pairs at 5.95 Å", "energy_meV_per_magnetic_atom": -0.1}, {"order": "parallel spins", "energy_meV_per_magnetic_atom": 0}, {"order": "spins opposed in all of the Cr1–Ni pairs at 2.91 Å, 2/3 of the Cr2–Ni pairs at 4.97 Å and all of the Cr1–Cr2 pairs at 5.95 Å", "energy_meV_per_magnetic_atom": 0.1}, {"order": "Cr opposed to Ni (spins opposed in all of the Cr1–Ni pairs at 2.91 Å, all of the Cr2–Ni pairs at 4.97 Å and none of the Cr1–Cr2 pairs at 5.95 Å)", "energy_meV_per_magnetic_atom": 0.3}]}, "ground_state": {"method": "r²SCAN+U", "program": "dft", "energy_above_hull_meV_per_atom": 51}, "notes_on_the_results": {"notes": ["By their coarse meshes of k-points, the list's energies can be several meV off.", "The lowest orders that were compared lie within 1 meV per magnetic atom of each other, so in this method the crystal would order only below about 10 K, if at all, unless other pairs of spins couple more strongly.", "The crystal's relaxation began in space group R3 with 36 atoms in the primitive cell, and didn't keep that symmetry.", "The lowest calculated mixture of competing phases rests on the fitted energy of Ni, with which that metal's compounds are usually off by 0.1 eV for each of its atoms, and seldom by over 0.3. Alloys and other metal-rich compounds of Ni are left out in r²SCAN+U, and one of them might lower the mixture.", "The magnetic order is undecided, since the lowest states are too close to rank with confidence. One of them has opposed spins and no net moment, and the values are for another.", "No state is clearly lower than this one, of those found from 32 collinear starts. The list's distances and energies, per Ni or Cr atom, are from rougher runs with fewer k-points, on the structure relaxed from parallel spins. With the full k-points, and relaxed only where that promised a gain, the best other state lies 0.3 meV per Ni or Cr atom lower. That is so slight that parallel spins are shown by convention. In the rougher runs, an opposed order at +0.1 meV per Ni or Cr atom has a gap in r²SCAN+U that is 0.05 eV wider than parallel spins'. The list leaves out further states, from 0.0 up.", "The electrons with a U may settle in several states, and this is the lowest that a search found in this cell. The orbitals with a U have less symmetry than the starting structure, and the atoms were free to follow. A run that starts from free atoms' orbitals, with high parallel spins, ends instead in a metal. That lies 15 meV per atom above the lowest state that a search of the orbitals finds, with both on a starting guess that a learned potential had relaxed and DFT hadn't."]}}